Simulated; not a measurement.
{"capacitor": "A film of tetragonal (P4mm) PbTiO₃ (001), 17 cation planes thick, ending in PbO, at the polar bulk's lattice, between Ag(001) electrodes", "model": "It's a periodic stack at 0 K, which starts as one domain with abrupt, coherent interfaces, though the search may move their outermost anions. One slab of the electrode joins the film's top to the next image's bottom, which shorts the capacitor. The cell's area is 15.0 Å², each plane has 1 of the film's cations, and the electrodes are strained onto it. All but three planes at each face of the film move sideways as one, so in its middle the octahedra can't tilt, nor the film polarise in its plane. Each electrode is centred on the fourfold axis of a simple perovskite's cell, and the stack is held to whatever symmetry it has.", "method": "Plane-wave PAW DFT in VASP 6.6.1 at 520 eV, with 6 irreducible k-points, Gaussian smearing of 0.15 eV and no spin. For each face the learned potential PET-MAD proposed structures, from the registries that keep a simple perovskite's fourfold axis, at one orientation of the electrode. The whole stack's atoms and its third cell vector were then relaxed in r²SCAN+rVV10, with PET-MAD proposing the steps. Every other method is a single point on that structure. A barrier is the distance from the Fermi level to the film's band edge, extrapolated to its outermost cations along the straight line of the electrostatic potential at its middle's atoms, whose slope is the field. In a polar (001) fluorite that line is fitted with a tail from each face, which falls to 31% a plane, so its field is the one that the middle would have without the faces' distortions. r²SCAN+rVV10's edges are those of a crystal that repeats the film's middle, on a Γ-centred mesh and without spin–orbit coupling. Each other method's edges are those, moved by its difference from r²SCAN+rVV10 in the bulk. r²SCAN+rVV10, PBEsol, LDA and RPBE, whose gaps are too small, are each self-consistent in the whole stack, as is TASK, whose gap is wider. The values with HSE06's edges keep r²SCAN+rVV10's potential and Fermi level in the stack. HSE06's shift of the bulk's edges is calculated with the PAW file Pb_d, and everything else with Pb_d_GW. The polarisation is the Berry phase of the crystal that repeats the middle, and the displacement field adds the electrons' response to the film's field, by PBEsol's optical permittivity. A layer's offset is null where it lacks a fifth or more of the bulk's anions. A contact is a pair within 1.2 times the sum of its covalent radii, and isn't a bond where anions lie between two metals.", "known_errors": "These ideal interfaces miss our marks against measured ones, which are rough, oxidised and full of defects. Our 52 barriers with HSE06's edges are a mean of 0.6 eV (28%) off, counting three that we couldn't calculate as wholly wrong, and their changes between electrodes 0.47 eV (94%), with 71% of signs right. In GaN the Fermi level always came out too near the valence band, by up to 1.2 eV. In our own tests, HSE06 in the whole stack differed from its edges alone by a mean of 0.15 eV, and by up to 0.7 (25%). An electrode twice as thick moved two stacks' barriers by up to 0.07 eV (3%), and Quantum ESPRESSO matched VASP's PBEsol barriers to a mean of 0.01 eV (under 1%). The barriers' changes on switching also miss our mark. Eight are a mean of 0.7 eV (130%) from measured ones, which is worse than guessing no change. SrRuO₃'s screening length on BaTiO₃ is 2.1 and 3.4 times two measured ones. An electrode twice as thick moved two stacks' changes by 0.05 eV (14 and 10%). Faces of nearly the same energy can have very different barriers, and the search can miss a lower one. Between HfO₂, Hf₀.₅Zr₀.₅O₂ and ZrO₂ on one electrode, beyond the usual shift between those films, 30% of the barriers differed by over 0.25 eV (14% of their mean), and the worst by 2.5 eV, which can reverse the change on switching. So such a difference may come from the face that was found, and not from the film or electrode.", "numerical_checks": "The relaxation took 9 DFT points, and left a largest force of 0.009 eV/Å. A single point with spin ended with no moment over 0.05 µB. A finer k-mesh moves PBEsol's barriers by up to 0.132 eV (7.8% of its gap), and the voltage across the film from -1.321 to -1.397 V (by 6%).", "doubts": ["The electrode is strained by up to 5.0%.", "Some of these results are doubtful; see the notes after them."], "the_film's_bulk": {"lattice": "stress-free", "atoms_in_its_cell": 5, "that_cell's_r²SCAN+rVV10_edges_A": [3.879, 3.879, 4.179], "angles_deg": [90.0, 90.0, 90.0], "gaps_eV": {"r²SCAN+rVV10": 2.04, "PBEsol": 1.7, "LDA": 1.64, "RPBE": 1.78, "TASK": 2.55, "HSE06": 2.94}, "the_polar_phase's_r²SCAN+rVV10_polarisation_across_the_film_uC_per_cm2": 91.8, "its_PBEsol_optical_permittivity": 6.77}, "the_electrodes": {"crystal": "fcc Ag", "face": "Ag(001)", "r²SCAN+rVV10_bulk_a_b_c_A": [4.084, 4.084, 4.084], "principal_strains_to_fit_the_film_percent": [-5.0, -5.0], "atomic_planes": 5, "atoms_in_its_first_plane": {"Ag": 2}}, "on_switching": {"about": "The downward state is the upward one inverted. Each electrode keeps one registry in both polarities, but its bonding can change. The effective screening length is ε₀ times the barrier's change over the displacement field's, and is negative where that bonding outweighs the imperfect screening.", "either_electrode": {"electron_barrier_with_the_polarisation_pointing_away_less_towards_it_eV": {"r²SCAN+rVV10": 1.43, "PBEsol": 1.32, "LDA": 1.33, "RPBE": 1.37, "TASK": 1.71, "the_methods_agree_in_sign": "yes", "PBEsol_on_a_finer_k-mesh": 1.4}, "r²SCAN+rVV10_effective_screening_length_A": 0.105}}, "polarised_upwards": {"outcome": "It stays polar, with 69% of the bulk's polarisation across its middle.", "between_the_outermost_cation_planes_A": 32.32, "barriers_at_the_bottom_and_top_eV": {"HSE06's edges on r²SCAN+rVV10's line-up": {"for_electrons": [2.05, 0.62], "for_holes": [0.81, 2.24]}, "r²SCAN+rVV10": {"for_electrons": [1.53, 0.1], "for_holes": [0.44, 1.87]}, "PBEsol": {"for_electrons": [1.35, 0.03], "for_holes": [0.27, 1.59]}, "LDA": {"for_electrons": [1.3, -0.03], "for_holes": [0.26, 1.59]}, "RPBE": {"for_electrons": [1.39, 0.02], "for_holes": [0.31, 1.69]}, "TASK": {"for_electrons": [1.82, 0.11], "for_holes": [0.66, 2.37]}, "PBEsol_on_a_finer_k-mesh": {"for_electrons": [1.48, 0.08], "for_holes": [0.14, 1.54]}}, "upward_field_in_the_film_MV_per_cm": {"r²SCAN+rVV10": -4.4, "PBEsol": -4.1, "LDA": -4.1, "RPBE": -4.2, "TASK": -5.3}, "r²SCAN+rVV10_in_the_middle": {"upward_polarisation_of_its_structure_at_no_field_uC_per_cm2": 63.2, "upward_displacement_field_uC_per_cm2": 60.5, "strain_across_the_film_percent": -3.0}, "r²SCAN+rVV10_cation_planes_from_the_bottom": {"height_A": [0.0, 1.79, 3.96, 5.88, 7.99, 9.94, 12.05, 14.0, 16.1, 18.05, 20.16, 22.1, 24.21, 26.16, 28.27, 30.23, 32.32], "cations'_offset_above_their_layer's_anions_A": [0.32, 0.17, 0.31, 0.22, 0.29, 0.23, 0.28, 0.23, 0.28, 0.23, 0.28, 0.23, 0.28, 0.23, 0.28, 0.23, 0.27], "that_offset_in_the_bulk_A": [0.47, 0.34, 0.47, 0.34, 0.47, 0.34, 0.47, 0.34, 0.47, 0.34, 0.47, 0.34, 0.47, 0.34, 0.47, 0.34, 0.47], "states_at_the_Fermi_level_per_eV_and_cation": [0.069, 0.017, 0.0023, 0.00086, 0.00015, 6.3e-05, 1.1e-05, 5.6e-06, 1.5e-05, 7.9e-06, 0.00012, 0.00023, 0.0013, 0.0031, 0.017, 0.053, 0.31], "cations'_mean_Bader_charge_e": [1.37, 2.32, 1.44, 2.31, 1.44, 2.31, 1.44, 2.31, 1.44, 2.31, 1.44, 2.31, 1.44, 2.31, 1.43, 2.3, 1.14]}, "r²SCAN+rVV10_interfaces": {"bottom": {"outermost_cations_to_the_electrode's_first_plane_A": 2.69, "that_plane's_buckling_A": 0.36, "outermost_non-metals'_heights_beyond_those_cations_A": {"O": [0.32]}, "contacts_from_the_film_to_the_electrode": [{"pair": "O–Ag", "per_nm2": 6.6, "shortest_and_mean_A": [2.19, 2.19]}, {"pair": "Pb–Ag", "per_nm2": 6.6, "shortest_and_mean_A": [2.87, 2.87]}], "Bader_charge_of_the_electrode's_nearer_half_e_per_nm2": 1.54, "outermost_non-metals'_mean_Bader_charges_e": {"O": -1.22}, "search": "Of 4 structures relaxed on PET-MAD, no other was distinct and low enough to try in DFT."}, "top": {"outermost_cations_to_the_electrode's_first_plane_A": 2.7, "that_plane's_buckling_A": 0.27, "outermost_non-metals'_heights_beyond_those_cations_A": {"O": [-0.27]}, "contacts_from_the_film_to_the_electrode": [{"pair": "Pb–Ag", "per_nm2": 6.6, "shortest_and_mean_A": [2.84, 2.84]}], "Bader_charge_of_the_electrode's_nearer_half_e_per_nm2": -0.86, "outermost_non-metals'_mean_Bader_charges_e": {"O": -1.19}, "search": "Of 4 structures relaxed on PET-MAD, no other was distinct and low enough to try in DFT."}}, "r²SCAN+rVV10_structure": {"formula": "Pb9O25Ti8Ag10", "cell_A": [[3.879, 0.0, 0.0], [0.0, 3.879, 0.0], [0.0, 0.0, 46.479]], "atoms_x_y_z_A": "Ag 1.94 0.00 -4.89; Ag 0.00 1.94 -4.89; Ag 0.00 0.00 -2.87; Ag 1.94 1.94 -2.51; O 1.94 1.94 -0.32; Pb 0.00 0.00 0.00; O 1.94 0.00 1.62; O 0.00 1.94 1.62; Ti 1.94 1.94 1.79; O 1.94 1.94 3.65; Pb 0.00 0.00 3.96; O 1.94 0.00 5.66; O 0.00 1.94 5.66; Ti 1.94 1.94 5.88; O 1.94 1.94 7.71; Pb 0.00 0.00 7.99; O 1.94 0.00 9.71; O 0.00 1.94 9.71; Ti 1.94 1.94 9.94; O 1.94 1.94 11.77; Pb 0.00 0.00 12.05; O 1.94 0.00 13.77; O 0.00 1.94 13.77; Ti 1.94 1.94 14.00; O 1.94 1.94 15.82; Pb 0.00 0.00 16.10; O 1.94 0.00 17.82; O 0.00 1.94 17.82; Ti 1.94 1.94 18.05; O 1.94 1.94 19.88; Pb 0.00 0.00 20.16; O 1.94 0.00 21.88; O 0.00 1.94 21.88; Ti 1.94 1.94 22.10; O 1.94 1.94 23.93; Pb 0.00 0.00 24.21; O 1.94 0.00 25.93; O 0.00 1.94 25.93; Ti 1.94 1.94 26.16; O 1.94 1.94 27.98; Pb 0.00 0.00 28.27; O 1.94 0.00 30.00; O 0.00 1.94 30.00; Ti 1.94 1.94 30.23; O 1.94 1.94 32.06; Pb 0.00 0.00 32.32; Ag 1.94 1.94 34.89; Ag 0.00 0.00 35.16; Ag 1.94 0.00 37.22; Ag 0.00 1.94 37.22; Ag 0.00 0.00 39.39; Ag 1.94 1.94 39.40"}}, "notes_on_the_results": {"doubts": ["In this stack, a finer k-mesh moves PBEsol's barriers by up to 0.132 eV (7.8% of its gap), and the voltage across the film from -1.321 to -1.397 V (by 6%).", "In this stack, in r²SCAN+rVV10 a band edge at a face is within 0.3 eV of the Fermi level or past it, so carriers may spill into the film and screen it more than they would with the true gap."]}, "run_times": ["r²SCAN+rVV10 relaxation of the film's bulk crystal in VASP (5 atoms): 538 s on 32 vCPUs (AMD EPYC).", "r²SCAN+rVV10, PBEsol, LDA, RPBE, TASK band edges of the film's bulk crystal in VASP (5 atoms): 48 s on 32 vCPUs (AMD EPYC).", "r²SCAN+rVV10, HSE06 band edges of the film's bulk crystal in VASP (5 atoms): 689 s on 32 vCPUs (AMD EPYC).", "r²SCAN+rVV10 Berry phases and PBEsol optical permittivity of the film's bulk crystal in VASP (5 atoms): 880 s on 32 vCPUs (AMD EPYC).", "r²SCAN+rVV10 relaxation of an electrode's bulk crystal in VASP (4 atoms): 285 s on 16 vCPUs (AMD EPYC).", "search for an interface's structure with the learned potential PET-MAD, 2 runs (27 atoms): 25 to 28 s each on 8 vCPUs (AMD EPYC, Intel Xeon).", "first relaxation of a capacitor with the learned potential PET-MAD (52 atoms): 10 s on 8 vCPUs (AMD EPYC).", "r²SCAN+rVV10 relaxation of a capacitor in VASP, with steps from PET-MAD (52 atoms): 2,359 s on 32 vCPUs (AMD EPYC).", "r²SCAN+rVV10 single point of a capacitor in VASP, with Bader charges by critic2 (52 atoms): 522 s on 32 vCPUs (AMD EPYC).", "PBEsol, LDA, RPBE single points of a capacitor in VASP (52 atoms): 381 s on 32 vCPUs (AMD EPYC).", "PBEsol single point of a capacitor in VASP (52 atoms): 349 s on 32 vCPUs (Intel Xeon).", "r²SCAN+rVV10 single point of a capacitor with spin in VASP (52 atoms): 1,023 s on 32 vCPUs (Intel Xeon).", "TASK single point of a capacitor in VASP (52 atoms): 348 s on 32 vCPUs (AMD EPYC).", "r²SCAN+rVV10 band edges and Berry phase of a crystal that repeats the film's middle in VASP (5 atoms): 135 s on 32 vCPUs (AMD EPYC)."]}